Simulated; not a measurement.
{"formula": "SmZn3", "space_group": "Pnma", "property": "Bader charges", "method": {"name": "r²SCAN, with Bader's analysis of the density", "program": "our DFT code", "known_error": "In our tests on ten compounds of lanthanides with 4f in the core, our DFT code's charge on the lanthanide was 0.03 to 0.08 e higher than VASP's, and no other element's differed by more."}, "notes": ["Sites are numbered by element in the order of the structure's list, and are given only where an element's atoms differ by 0.05 e or more.", "A Bader charge is not an oxidation state: in a salt it's usually smaller, and in an alloy it also counts how the atoms share the space.", "Our own script averages the atoms' charges, and gives any maximum of the density on a bond between two like atoms of a non-metal or metalloid to those atoms.", "Electrons between the atoms, as in an electride, count as an atom's unless the density has a maximum there.", "The remaining notes are on the crystal's structure and ground state.", "Sm is calculated as trivalent, with its 4f electrons held in the core, so their moment and levels are left out. Its PAW file is pslibrary's, regenerated with an added f projector that was set by agreement with VASP."], "structure": {"cell": {"a": 6.689, "b": 4.429, "c": 10.096}, "sites": [["Sm", "4c", 0.218, 0.25, 0.1566], ["Zn", "4c", 0.0893, 0.25, 0.8521], ["Zn", "4c", 0.2751, 0.25, 0.4534], ["Zn", "4c", 0.4654, 0.25, 0.8928]], "relaxed_in": "r²SCAN", "starting_structure": "a calculated one from the Materials Project"}, "values": {"mean_charges_e": {"Sm": 1.42, "Zn": -0.47}, "charges_of_unlike_sites_e": {"Zn1": -0.5, "Zn2": -0.55, "Zn3": -0.38}, "mean_basin_volumes_Å3": {"Sm": 19.4, "Zn": 18.5}}, "ground_state": {"method": "r²SCAN", "program": "our DFT code", "energy_above_hull_meV_per_atom": 0, "magnetic_order_without_4f_moments": "none"}, "run_times": {"this_property": ["Our DFT code, r²SCAN single point with Bader charges (16 atoms, 288 k-points): 23 s on 16 vCPUs (AMD EPYC)."]}}